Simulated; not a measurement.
{"formula": "Ba5Zn2In", "space_group": "I4/mcm", "property": "plasma frequency and Fermi velocity", "method": {"name": "r²SCAN", "program": "The DFT code and BoltzTraP2 26.3.1", "known_error": "In our tests on 28 metals, its plasma frequencies missed the measured ones by 13% in the median and were mostly too high, most of all in the magnets Fe and FeSn, at 1.7 and 2.6 times the measured."}, "notes": ["BoltzTraP2 interpolated the bands from 152 irreducible k-points. The sums over the Fermi surface are at 300 K, without spin–orbit coupling, averaged over magnetic domains. The plasma frequency is Drude's, unscreened. All electrons are taken to have one mean free path λ, which isn't calculated. Correlations that make electrons heavier are left out.", "These are the figures of the magnetic order that is given, and can change much with that order."], "caution": "The crystal's structure or ground state is in some doubt; see the notes after the results.", "values": {"plasma_frequency_eV": 1.44, "rms_fermi_velocity_1e5_m_per_s": 2.5, "resistivity_times_mean_free_path_1e-16_ohm_m2": 62.8, "lowest_plasma_frequency_eV": 0.97, "highest_plasma_frequency_eV": 1.62, "resistivity_times_mean_free_path_along_best_axis_1e-16_ohm_m2": 51.2, "resistivity_times_mean_free_path_along_worst_axis_1e-16_ohm_m2": 115, "spin_polarisation_of_current_percent": 24}, "structure": {"cell": {"a": 8.721, "c": 17.96}, "sites": [["Ba", "4c", 0, 0, 0], ["Ba", "16l", 0.1851, 0.6851, 0.1452], ["Zn", "8h", 0.3995, 0.8995, 0], ["In", "4a", 0, 0, 0.25]], "relaxed_in": "r²SCAN", "starting_structure": "a calculated one from the Alexandria database"}, "ground_state": {"method": "r²SCAN", "program": "dft", "energy_above_hull_meV_per_atom": 23, "magnetic_order": "ferrimagnetic"}, "notes_on_the_results": {"notes": ["The plasma frequency is 1.62 eV in the ab plane and 0.97 along c, with a root mean square of 1.44.", "The resistivity times λ is 51.2 × 10⁻¹⁶ Ω m² in the ab plane and 115 along c, with a harmonic mean of 62.8.", "The mean plasma frequency is 1.13 eV for the majority spin and 0.89 eV for the minority spin, which add in squares. In these sums the two spins have 0.37 and 0.17 states per eV and atom, with root-mean-square velocities of 2.38 and 2.73 × 10⁵ m/s. With one relaxation time, the current's spin polarisation is 24%, in favour of the majority spin.", "The remaining notes are on the crystal's structure and ground state.", "DFT often gives a metal weak moments that the real one lacks, so this one's may not be real.", "In its magnetic order, a distortion strains the crystal by up to 2.0% and shifts atoms by up to 0.07 Å, which is averaged out in the structure that is given."]}, "run_times": {"this_property": ["r²SCAN single point with band energies, 5 runs (16 atoms, 128 k-points, spin-polarised): from 1.7 min (bands at 30 k-points) to 4.8 min (bands at 320 k-points) on 16 vCPUs (AMD EPYC), summing to 16 min.", "BoltzTraP2, band interpolation and Boltzmann transport, 3 runs (16 atoms, 24 bands): from 3 s (30 irreducible k-points) to 5 s (152 irreducible k-points) on 4 vCPUs (AMD EPYC), summing to 12 s.", "Together these used 4.3 vCPU-hours."]}}